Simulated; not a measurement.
{"formula": "Li3CuO2F2", "space_group": "Cmmm", "property": "band gap", "method": {"name": "HSE06, without phonons or spin–orbit coupling, but for the values that name the coupling", "program": "dft", "known_error": "In our one test on a compound with trivalent Cu, Ag or Au, the mixed-valent AgO, HSE06's gap was a few tenths of an eV narrower than the measured one, though it often overstates other metals' gaps between d levels."}, "notes": ["If this gap lies between the filled and the empty d levels of Cu, HSE06 may overstate it, since in pyrite it sets such levels over 1 eV farther apart than GW does (Zhang and Jiang, 2021, Front. Chem. 9, 747972).", "HSE06's band edges were sought on its k-mesh, at points where the ground state's bands lie at or near their edges, and where its own levels pointed to a narrower gap. So a place that symmetry doesn't fix is usually taken from those bands, and is only rough.", "Coordinates of k are in the reciprocal axes of the conventional cell."], "structure": {"cell": {"a": 5.614, "b": 8.971, "c": 2.73}, "sites": [["Li", "2a", 0, 0, 0], ["Li", "4f", 0.25, 0.25, 0.5], ["Cu", "2b", 0.5, 0, 0], ["O", "4h", 0.2824, 0, 0.5], ["F", "4i", 0, 0.223, 0]], "relaxed_in": "r²SCAN", "starting_structure": "a calculated one, made by putting other elements into a structure from the Materials Project or the Crystallography Open Database and relaxing it with the learned potential PET-OMat"}, "values": {"band_gap_eV": 2.98, "gap_type": "indirect", "valence_top_at": "zone-boundary point k = (0, 1, 0.5)", "conduction_bottom_at": "near k = (0.47, 0.47, 0.31)", "least_direct_gap_eV": 3.26, "least_direct_gap_at": "near k = (0.53, 0.03, 0.5)", "band_gap_with_spin_orbit_eV": 2.97}, "ground_state": {"method": "r²SCAN", "program": "dft", "energy_above_hull_meV_per_atom": 36, "band_gap_eV": 1.2, "magnetic_order": "none"}, "notes_on_the_results": {"notes": ["The gap with spin–orbit coupling is HSE06's, less the 0.01 eV that the coupling takes from the gap in r²SCAN on this structure.", "In hindsight, the test on AgO probably shows no error of HSE06's."]}, "run_times": {"this_property": ["HSE06 single point with band energies (8 atoms, 250 k-points, bands at 7 k-points): 19 s on 16 vCPUs (Intel Xeon).", "r²SCAN+SOC single point with band energies (8 atoms, 144 k-points, with a search for the band edges over many further k-points): 6 s on 16 vCPUs (Intel Xeon).", "Together these used 6.7 vCPU-minutes.", "Of these, the runs added for a study of the band edges with spin–orbit coupling (methods run: r²SCAN+SOC) used 96 vCPU-seconds.", "A calculation may also rest on runs that weren't added for it."]}}